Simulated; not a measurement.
{"formula": "Ag4ZrSe4", "space_group": "I-42m", "property": "infrared spectrum", "method": {"name": "r²SCAN+rVV10, from the harmonic vibrations at Γ and the Born charges, with the response to a field in r²SCAN", "program": "dft", "known_error": "In our tests of r²SCAN on 200 measured infrared and Raman lines of 41 crystals, half of the frequencies were within 1.6% and nine in ten within 7%, soft ones worst, but no intensity was compared with a measurement."}, "notes": ["By symmetry, the optical modes are 3A1 + B1, seen in Raman spectra alone; 4B2 + 7E, seen in both Raman and infrared spectra; and 2A2, seen in neither.", "Only a few kinds of bond are examined in naming a mode's motion, so it may also stretch others.", "The lines are at their harmonic, transverse frequencies. Stability away from Γ wasn't calculated. Intensities are areas, averaged over directions and for a mole of the formula as it's written. A relative one has the largest as 100, and is null where symmetry forbids the line. Brackets give the direction of the field that is absorbed. Only the main shares of the kinetic energy are given.", "The remaining notes are on the crystal's structure and ground state.", "r²SCAN+rVV10 puts Cu's and Ag's filled d levels too high, so such a compound's gap is typically 0.6 to 1.1 eV too narrow, and can close."], "caution": "Some of these results are doubtful; see the notes after them.", "values": {"infrared_active_lines": 11, "strongest_line_cm-1": 269, "its_intensity_km_per_mol": 354, "total_intensity_km_per_mol": 682, "highest_polar_longitudinal_frequency_cm-1": 279, "lines": [{"frequency_cm-1": 19, "symmetry": "E (⊥ c)", "relative_intensity": 0, "raman_active": true, "kinetic_energy": "Ag 73%, Se 27%"}, {"frequency_cm-1": 32, "symmetry": "A2", "relative_intensity": null, "raman_active": false, "kinetic_energy": "Ag 77%, Se 23%"}, {"frequency_cm-1": 67, "symmetry": "A1", "relative_intensity": null, "raman_active": true, "kinetic_energy": "Ag 85%"}, {"frequency_cm-1": 72, "symmetry": "E (⊥ c)", "relative_intensity": 0, "raman_active": true, "kinetic_energy": "Ag 86%"}, {"frequency_cm-1": 85, "symmetry": "B2 (∥ c)", "relative_intensity": 0, "raman_active": true, "kinetic_energy": "Ag 91%"}, {"frequency_cm-1": 91, "symmetry": "E (⊥ c)", "relative_intensity": 2, "raman_active": true, "kinetic_energy": "Ag 88%"}, {"frequency_cm-1": 117, "symmetry": "B2 (∥ c)", "relative_intensity": 13, "raman_active": true, "kinetic_energy": "Ag 47%, Se 31%, Zr 22%", "motion": "stretches Ag–Se"}, {"frequency_cm-1": 128, "symmetry": "E (⊥ c)", "relative_intensity": 17, "raman_active": true, "kinetic_energy": "Ag 46%, Se 30%, Zr 24%"}, {"frequency_cm-1": 145, "symmetry": "E (⊥ c)", "relative_intensity": 0, "raman_active": true, "kinetic_energy": "Se 72%, Ag 28%", "motion": "stretches Ag–Se"}, {"frequency_cm-1": 146, "symmetry": "B1", "relative_intensity": null, "raman_active": true, "kinetic_energy": "Se 100%"}, {"frequency_cm-1": 148, "symmetry": "A2", "relative_intensity": null, "raman_active": false, "kinetic_energy": "Se 77%, Ag 23%", "motion": "stretches Ag–Se"}, {"frequency_cm-1": 149, "symmetry": "B2 (∥ c)", "relative_intensity": 4, "raman_active": true, "kinetic_energy": "Se 82%", "motion": "stretches Ag–Se"}, {"frequency_cm-1": 153, "symmetry": "A1", "relative_intensity": null, "raman_active": true, "kinetic_energy": "Se 87%", "motion": "stretches Ag–Se"}, {"frequency_cm-1": 156, "symmetry": "E (⊥ c)", "relative_intensity": 12, "raman_active": true, "kinetic_energy": "Se 68%, Ag 25%", "motion": "stretches Ag–Se"}, {"frequency_cm-1": 233, "symmetry": "A1", "relative_intensity": null, "raman_active": true, "kinetic_energy": "Se 98%", "motion": "stretches Ag–Se and Zr–Se"}, {"frequency_cm-1": 267, "symmetry": "B2 (∥ c)", "relative_intensity": 44, "raman_active": true, "kinetic_energy": "Zr 51%, Se 48%", "motion": "stretches Zr–Se"}, {"frequency_cm-1": 269, "symmetry": "E (⊥ c)", "relative_intensity": 100, "raman_active": true, "kinetic_energy": "Zr 50%, Se 47%", "motion": "stretches Zr–Se"}]}, "structure": {"cell": {"a": 6.235, "c": 11.824}, "sites": [["Ag", "4c", 0, 0.5, 0], ["Ag", "4e", 0, 0, 0.2642], ["Zr", "2a", 0, 0, 0], ["Se", "8i", 0.2375, 0.2375, 0.1251]], "relaxed_in": "r²SCAN+rVV10", "starting_structure": "a calculated one from the Alexandria database"}, "ground_state": {"method": "r²SCAN+rVV10", "program": "dft", "energy_above_hull_meV_per_atom": 80, "magnetic_order": "none"}, "notes_on_the_results": {"notes": ["The Born charges, as means over directions and each element's atoms, are 0.91 for Ag, 2.27 for Zr and −1.47 for Se. A line's dipole needn't follow from the mean Born charges, since their principal values run from 0.60 to 1.34 for Ag and from −2.64 to −0.87 for Se.", "The lowest vibration at Γ, at 19 cm⁻¹, is too near zero to tell whether the crystal would distort."]}, "run_times": {"this_property": ["r²SCAN+rVV10 finite-difference Γ-point phonons with their ground state (9 atoms, 75 k-points): 1.8 min on 4 vCPUs (AMD EPYC 9R45).", "r²SCAN DFPT permittivity and Born charges with their ground state (9 atoms, 75 k-points, further k-points of its own for the field's response): 68 s on 4 vCPUs (Intel Xeon Platinum 8488C).", "Together these used 12 vCPU-minutes."]}}